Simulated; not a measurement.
{"formula": "CoPtSb6", "space_group": "C2/m", "property": "Mössbauer parameters", "of": {"nucleus": "121Sb"}, "method": {"name": "r²SCAN+rVV10", "program": "dft", "known_error": "In our tests its isomer shifts missed 16 measured ones by 0.5 mm/s on average, and its quadrupole couplings missed 83 measured ones of various elements, three of them Sb's, by 10% in the median."}, "notes": ["The parameters are for atoms at rest. Velocities are for the γ ray of 37.13 keV. The coupling is eQVzz, for the ground level's tabulated quadrupole moment Q of −543 mb (Stone, IAEA, INDC(NDS)-0833, 2021). A site's number counts its element's sites in the structure's order.", "The hyperfine field rests on the calculated magnetic order, leaves out its orbital and dipolar parts, and isn't given as a value. At Sb in Pd₂MnSb it was 15% too large (Phys. Rev. C 13, OSTI 7362589).", "The isomer shift is against InSb, from the density at the nucleus by a straight line that is fitted to the measured shifts of 16 sites. In our tests that line put InSb itself at +0.47 mm/s, and not at zero. How well it ranks similar crystals hasn't been tested.", "Spin–orbit coupling is left out, which can move the gradients at and beside Pt and Sb. In our tests it moved some heavy elements' by next to nothing, and Bi's in Bi₂Se₃ by over half.", "The gradients are those of the magnetic state, whose order, uneven filling of the orbitals or slight distortion can give a site a gradient or an asymmetry that the structure's symmetry forbids.", "The remaining notes are on the crystal's structure and ground state.", "r²SCAN puts the magnetic metals Cr, Fe and Co too low in energy beside many of their compounds, so one that has been made can seem unstable, most of all where that element is among its competing phases.", "r²SCAN+rVV10 can give a metal moments that are too large, or that the real one lacks, and can choose the wrong order."], "structure": {"cell": {"a": 13.071, "b": 9.245, "c": 9.251, "beta": 134.93}, "sites": [["Co", "4e", 0.25, 0.25, 0], ["Pt", "4f", 0.25, 0.25, 0.5], ["Sb", "4i", 0.1501, 0, 0.3022], ["Sb", "4i", 0.1603, 0, 0.9899], ["Sb", "8j", 0.0091, 0.3385, 0.6644], ["Sb", "8j", 0.1612, 0.3444, 0.1522]], "relaxed_in": "r²SCAN+rVV10", "starting_structure": "a calculated one from the Alexandria database"}, "values": {"sites": {"Sb1": {"isomer_shift_mm_per_s": -0.95, "quadrupole_coupling_mm_per_s": -3.06, "Vzz_1e21_V_per_m2": 6.99, "asymmetry": 0.71, "Vzz_axis": "along a", "contact_hyperfine_field_T": null}, "Sb2": {"isomer_shift_mm_per_s": -1.06, "quadrupole_coupling_mm_per_s": 8.67, "Vzz_1e21_V_per_m2": -19.8, "asymmetry": 0.51, "Vzz_axis": "along b", "contact_hyperfine_field_T": null}, "Sb3": {"isomer_shift_mm_per_s": -0.96, "quadrupole_coupling_mm_per_s": 6.01, "Vzz_1e21_V_per_m2": -13.7, "asymmetry": 0.59, "Vzz_axis": "towards a neighbouring Co", "contact_hyperfine_field_T": null}, "Sb4": {"isomer_shift_mm_per_s": -0.96, "quadrupole_coupling_mm_per_s": 6.19, "Vzz_1e21_V_per_m2": -14.1, "asymmetry": 0.54, "Vzz_axis": "towards a neighbouring Co", "contact_hyperfine_field_T": null}}, "mean_isomer_shift_mm_per_s": -0.98}, "ground_state": {"method": "r²SCAN+rVV10", "program": "dft", "energy_above_hull_meV_per_atom": 51, "magnetic_order": "ferromagnetic"}, "notes_on_the_results": {"notes": ["At Sb1 the calculation gives a contact hyperfine field of +13.9 T, counted as positive along the crystal's net spin moment.", "At Sb2 the calculation gives a contact hyperfine field of +40.5 T, counted as positive along the crystal's net spin moment.", "At Sb3 the calculation gives a contact hyperfine field of +35.3 T, counted as positive along the crystal's net spin moment.", "At Sb4 the calculation gives a contact hyperfine field of +36.1 T, counted as positive along the crystal's net spin moment.", "By Löwdin's projections, Sb2's valence shell holds 1.73 s and 3.30 p electrons, of which the p orbital along the axis of Vzz holds 1.23 electrons, and the two across it 1.04 each on average; Sb3's valence shell holds 1.73 s and 3.28 p electrons, of which the p orbital along the axis of Vzz holds 1.18 electrons, and the two across it 1.05 each on average; Sb4's valence shell holds 1.73 s and 3.28 p electrons, of which the p orbital along the axis of Vzz holds 1.18 electrons, and the two across it 1.05 each on average. These counts move charge from anions to cations, so they compare only between sites with like neighbours, and to about 0.03 electron. In our tests an imbalance of under 0.2 electron followed the gradient poorly. In a few test crystals an s electron was worth about −19 mm/s of shift, and a p electron +1."]}, "run_times": {"this_property": ["r²SCAN+rVV10 single point with electric field gradients, 2 runs (16 atoms, spin-polarised): 2.3 min (6×6×6 k-mesh) and 2.3 min (500 k-points) on 16 vCPUs.", "r²SCAN+rVV10 single point (16 atoms, 6×6×6 k-mesh, spin-polarised): 4.7 min on 16 vCPUs (Intel Xeon).", "Together these used 2.5 vCPU-hours."]}}